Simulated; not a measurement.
{"formula": "Bi2(CO3)3", "space_group": "I2_13", "property": "electric field gradients and quadrupole couplings", "method": {"name": "r²SCAN", "program": "dft", "known_error": "In our tests on 74 crystals, 83 quadrupole couplings of various elements lay typically 10% from the measured ones, and within 25% four times in five, though small ones can be far off."}, "notes": ["The gradients are for atoms at rest. Vzz is the tensor's principal value of largest size. A coupling is the size of eQVzz/h, for the isotope's tabulated quadrupole moment Q (Stone, IAEA, INDC(NDS)-0833, 2021, and for Bi arXiv:2503.19488). A site's number counts its element's sites in the structure's order. The gradients are calculated with harder PAW data than usual, which can change the gradients at elements other than Bi by about a tenth.", "Spin–orbit coupling is left out, which can move the gradients at and beside Bi. In our tests it moved some heavy elements' by next to nothing, and Bi's in Bi₂Se₃ by over half.", "The remaining notes are on the crystal's structure and ground state.", "With spin–orbit coupling a gap in r²SCAN is usually too narrow, so it needn't be nearer the real one than the gap without."], "structure": {"cell": {"a": 9.42}, "sites": [["Bi", "8a", 0.0311, 0.0311, 0.0311], ["C", "12b", 0.3332, 0, 0.25], ["O", "12b", 0.4684, 0, 0.25], ["O", "24c", 0.0006, 0.1307, 0.2668]], "relaxed_in": "r²SCAN", "starting_structure": "a guess, made by putting other elements into another crystal's structure, and relaxing or resizing it with learned potentials"}, "values": {"sites": {"Bi": {"Vzz_1e21_V_per_m2": 6.05, "asymmetry": 0.0, "Vzz_axis": "along ⟨111⟩", "isotope": "209Bi", "quadrupole_coupling_size_MHz": 61.7, "highest_NQR_line_MHz": 10.3}, "C": {"Vzz_1e21_V_per_m2": 3.85, "asymmetry": 0.23}, "O1": {"Vzz_1e21_V_per_m2": 10.0, "asymmetry": 0.56, "isotope": "17O", "quadrupole_coupling_size_MHz": 6.19, "highest_NQR_line_MHz": 1.76}, "O2": {"Vzz_1e21_V_per_m2": 11.4, "asymmetry": 0.28, "isotope": "17O", "quadrupole_coupling_size_MHz": 7.05, "highest_NQR_line_MHz": 2.08}}}, "ground_state": {"method": "r²SCAN", "program": "dft", "energy_above_hull_meV_per_atom": 0, "magnetic_order": "none"}, "notes_on_the_results": {"notes": ["Among the atoms of Bi, Vzz lies along 4 different directions.", "By Löwdin's projections, Bi's p orbital along the axis of Vzz holds 0.46 electrons, and the two across it 0.45 each on average. These counts move charge from anions to cations, so they compare only between sites with like neighbours, and to about 0.03 electron. In our tests an imbalance of under 0.2 electron followed the gradient poorly.", "The remaining notes are on the crystal's structure and ground state.", "Without spin–orbit coupling, a wide gap in r²SCAN of an oxide of Bi is typically within about 10% of the measured edge of absorption."]}, "run_times": {"this_property": ["r²SCAN single point with electric field gradients (28 atoms, 5×5×5 k-mesh, 800 eV cutoff): 47 s on 4 vCPUs (AMD EPYC).", "r²SCAN single point (28 atoms, 5×5×5 k-mesh): 32 s on 4 vCPUs (AMD EPYC).", "Together these used 5.3 vCPU-minutes."]}}